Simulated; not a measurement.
{"formula": "Cd2OS", "space_group": "Cmc2_1", "property": "lattice thermal conductivity", "of": {"temperature_K": 600}, "method": {"name": "the phonons' Boltzmann equation with three-phonon, four-phonon and isotope scattering, and wave-like tunnelling between branches, on forces from r²SCAN", "program": "The DFT code, phono3py 4.13 and FourPhonon 1.3, with our own scripts for the force constants", "known_error": "In our tests near 300 K, some in PBEsol, crystals that were too anharmonic for this method or had imaginary modes came out at 0.3 to 4 times the measured value."}, "notes": ["The crystal is taken as perfectly ordered, and any mixing of its elements on one kind of site, as in a solid solution, would usually lower the conductivity, and greatly if their masses differ widely.", "An element's sites are numbered in the order in which the structure lists them.", "Wavevectors q are in the reciprocal axes of the conventional cell. After ≡ comes the shortest equivalent one.", "The remaining notes are on the crystal's structure and ground state.", "The gap of an oxide of Zn, Cd, In or tetravalent Sn in r²SCAN is often half the real one."], "caution": "Some of these results are doubtful; see the notes after them.", "values": {"conductivity_W_per_m_K": null}, "structure": {"cell": {"a": 3.66, "b": 13.643, "c": 6.087}, "sites": [["Cd", "4a", 0, 0.0644, 0], ["Cd", "4a", 0, 0.3306, 0.0594], ["O", "4a", 0, 0.0795, 0.6419], ["S", "4a", 0, 0.3188, 0.6351]], "relaxed_in": "r²SCAN", "starting_structure": "a calculated one from the Open Quantum Materials Database"}, "ground_state": {"method": "r²SCAN", "program": "dft", "energy_above_hull_meV_per_atom": 94, "magnetic_order": "none"}, "notes_on_the_results": {"notes": ["The conductivity isn't settled, since in displacements as large as thermal motion's at 600 K the cubic forces are 34.2% of the harmonic ones, and we trust force constants of the lattice at rest only up to 30%. Its phonons' widths are on average 7.9% of their frequencies. The fitted force constants give no imaginary phonon.", "The solution itself came to 1.46 W/(m K), as a mean over directions. That and the figures below may be far off, and count as no values. In our tests, crystals that were too anharmonic mostly came out at 0.4 to 0.9 times their measured conductivities, but CuI at 4 times. The force constants were fitted to the forces in 178 randomly displaced supercells, with Born charges found by perturbation theory with r²SCAN.", "By direction, the solution came to 1.76 W/(m K) along a, 1.19 along b and 1.43 along c.", "The heat capacity is 2.12 MJ/(m³ K). In displacements as large as classical thermal motion's, the cubic forces are 34% of the harmonic ones. The strongest bonds set that figure, which says little of a loosely held atom. Over all the modes, most of which carry little heat, the phonons' widths are on average 7.9% of their frequencies. Four-phonon collisions make 26% of the scattering of those that carry the heat.", "Half of the heat is carried by phonons below 43 cm⁻¹, and nine tenths below 158, in a spectrum that reaches 512 and whose widest gap runs from 426 to 460. Half is carried by free paths of over 6.7 nm, in modes that hold 1.8% of the heat capacity. Half is carried by phonons that are faster than 1.8 km/s, and half by those that live longer than 3.7 ps. These medians follow whichever modes still carry the heat, so more scattering can raise them.", "By frequency, in steps of 50 cm⁻¹ from zero, the shares of the heat are 57, 29, 4, 1, 2, 1 and 3%, with 3% above 350. By branch, counted from the lowest at each wavevector, the first 6 carry 15, 32, 16, 7, 3 and 4%, and the other 18 together 24%.", "These are the 8 modes with the largest shares of the heat on this mesh of 1,350 wavevectors, each with its number of equivalent wavevectors, its frequency, speed and lifetime, and their joint share: branch 3 at q = (0, 0, 1/9), ×2, 26 cm⁻¹, 4.2 km/s, 27 ps, 3.2%; branch 2 at q = (1/15, 0, 0), ×2, 12 cm⁻¹, 1.9 km/s, 110 ps, 2.7%; branch 2 at q = (0, 1/5, 1/9), ×4, 14 cm⁻¹, 2.5 km/s, 34 ps, 2.3%; branch 3 at q = (0, 1/5, 0), ×2, 23 cm⁻¹, 4.5 km/s, 23 ps, 2.3%; branch 2 at q = (1/15, 1/5, 0), ×4, 17 cm⁻¹, 2.3 km/s, 38 ps, 2.2%; branch 2 at q = (1/15, 1/5, 1/9), ×8, 21 cm⁻¹, 2.1 km/s, 26 ps, 2.1%; branch 2 at q = (0, 0, 1/9), ×2, 11 cm⁻¹, 1.7 km/s, 100 ps, 2.0%; branch 2 at q = (1/15, 0, 1/9), ×4, 16 cm⁻¹, 2.6 km/s, 25 ps, 1.9%. The modes nearest Γ also stand for the longer waves that the mesh misses, so their shares, and those of the lowest frequencies, depend on the mesh. The four-phonon rates are sampled at random, so the lifetime and share of a mode that is scattered mostly that way can be far off.", "It would be 34% higher without four-phonon scattering, the same with one isotope of each element, and 2% lower by relaxation times, which treat every collision as resisting the flow. Tunnelling between modes gives 15% of it, or 0.22 W/(m K), which is left out of the shares of the heat above. Our own correction for the longest sound waves, which phono3py's mesh samples poorly, gives 9% of the conductivity. In grains of 100 nm, whose walls scatter every phonon, it is 1.23 W/(m K), or 84% as much. That includes 0.22 W/(m K) of tunnelling, which was calculated again with the walls' scattering added to the modes' widths. Of the heat in those grains, tunnelling aside, half is carried below 51 cm⁻¹ and nine tenths below 222, and the lowest three branches carry 55%. With tunnelling, the conductivity within such a grain is 1.57 W/(m K) along a, 0.98 along b and 1.15 along c. Tunnelling isn't calculated again for the mean values without four-phonon scattering and with one isotope of each element, but is held at 0.22 W/(m K).", "By the fitted force constants, the lowest optical mode at Γ is 46 cm⁻¹, moving the atoms mostly along b, with 90% of its kinetic energy on Cd (51% on Cd2 and 39% on Cd1); and the lowest mode of the waves that double the cell, at the zone-boundary point q = (1, 0, 0) ≡ (0, 1, 0), is 28 cm⁻¹, moving the atoms mostly along a, with 79% of its kinetic energy on Cd (43% on Cd2 and 36% on Cd1), 10% on O and 10% on S. Under 40 cm⁻¹ the fit can be off by tens of cm⁻¹, and can hide a weak instability. A mode can be low because its atoms are heavy, so these shares needn't show which atom is held most loosely.", "At 600 K its phonons are strongly damped. Heat then also shifts their frequencies, which is left out, and can change the value by a third or more.", "A separate calculation of its harmonic spectrum, by frozen waves, found no imaginary mode at its own wavevectors.", "The remaining notes are on the crystal's structure and ground state.", "Another structure of this formula, one from Alexandria in space group I-42d, lies 22 meV per atom below the crystal."]}, "run_times": {"this_property": ["Drawing of randomly displaced supercells: 1 s on 4 vCPUs (Intel Xeon).", "r²SCAN single point, 182 runs: from 9 s (24 atoms, 36 k-points) to 50 s (40 atoms, 4×4×4 k-mesh) on 16 vCPUs (AMD EPYC), summing to 61 min.", "r²SCAN DFPT permittivity and Born charges with their ground state (8 atoms, 240 k-points, further k-points of its own for the field's response): 61 s on 16 vCPUs (AMD EPYC).", "phono3py and FourPhonon, phonon Boltzmann transport with three-phonon scattering and randomly sampled four-phonon processes, after a fit of force constants to given forces (8 atoms, 1,350 three-phonon q-points): 5.5 min on 16 vCPUs (AMD EPYC).", "Together these used 18 vCPU-hours."]}}